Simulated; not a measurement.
{"property": "XPS core-level shifts at a defect", "host": "4H-SiC", "formula": "SiC", "space_group": "P6_3mc", "defect": "a vacancy of C next to an interstitial H", "symbol": "v_C–H_i(+1)", "charge": 1, "series": ["Core-level shifts of the host's atoms around an interstitial guest next to a vacancy of C in 4H-SiC"], "method": "Every value is calculated by DFT, and not measured, in the plane-wave PAW program VASP 6.6.1. The cell has 160 sites, on a lattice from r²SCAN in our DFT code, with one mean-value k-point, a cutoff of 410 eV and the PAW files C, H and Si_GW. The start is the lowest state of this charge in an earlier search of many sites, shapes and spins, in r²SCAN and HSE06. Its relaxation is in the meta-GGA r²SCAN, as a closed shell. That state's bonds, charges and core levels are used to choose at most three atoms, within 5.5 Å of the defect. On that structure, r²SCAN, the screened hybrid HSE06 and the GGA PBEsol give each one's binding energy as the difference of two total energies (ΔSCF), without and with a whole core hole. Its electron leaves the cell, the valence electrons relax, and the atoms and the other core electrons are held. The hole has no spin, and there is no spin–orbit coupling. Such an energy holds a constant of the PAW file, so only its shift is given, from a reference in the same supercell. Our own code aligns each cell with the perfect one by its far atoms' core levels, and takes out the potential of a charged defect's images, as Kumagai and Oba's point charges (Phys. Rev. B 89, 195205) in the crystal's calculated static permittivity. Bader charges are from critic2, with the smooth valence density summed in the whole density's basins, so they can differ from all-electron ones. The warm-ups start from neutral atoms' density, which in a charged cell draws a harmless warning from VASP's mixer (BRMIX).", "definitions": "A positive shift is to a higher binding energy. It's that between two peaks of one sample, with one Fermi level, in the limit of few defects. A defect that moves the Fermi level also moves all the peaks together, which isn't counted. A charged defect's own potential is counted, with no screening by free carriers or by a nearby defect of the other sign. The initial-state part is from the Kohn–Sham core level in the ground state, and the screening part is the rest, which is negative where the electrons screen the hole better than at the reference. The final state is the one that an SCF with a closed shell reached, and there are no satellites, widths or intensities. Few atoms lie beside a dilute defect, so a shift doesn't show that its peak could be seen. A small v is a vacancy.", "lab_check": "This method missed its lab check, whose mark was a mean miss of 25%. On 36 shifts of a host's atom with one or two known bonds changed, r²SCAN's mean miss was 0.63 eV, or 56% of the measured shifts' mean size (59% in HSE06 and 52% in PBEsol). Of the 34 that were measured at 0.3 eV or more, it gave 33 the right sign and 1 almost no shift, but it gave the smaller shift of Si–H in silicon the wrong sign. All are lines of O, C, Si, Ge or As, so no metal's line was checked, and none was measured at a lone defect in a bulk crystal. They are of the same bond at a surface, at an interface or in a film, where its strain, screening and charge differ. Our shift was too large in 13 of the 14 where our defect was charged (mostly O–H), and too small in 15 of the 22 where it was neutral. On 6 shifts between two forms of a guest, mostly in heavily doped or implanted samples, r²SCAN's mean miss was 2.55 eV (89%), with every sign right. Most of that miss is from two shifts in SiO₂ between forms of opposite charge, which it made about 2.5 times too large.", "known_error": "In our tests in r²SCAN, a cell about twice as large moved 35 shifts at 16 charged defects by a mean 0.02 eV (1.5% of their mean size) and at most 0.08, and 12 shifts at 6 neutral ones by a mean 0.04 eV (6%) and at most 0.15, at a deep defect in silicon. A cutoff of 600 eV with harder PAW files for the light elements moved 20 shifts by a mean 0.01 eV (0.7%). Like atoms' core levels in the perfect cells differ by up to 0.04 eV, and mostly by under 0.01, so a shift of under 0.1 eV means little. Searching 61 defects again, with three times the random moves, found a lower state at 7 of their 183 stable charges (4%).", "notes": ["H has no core level.", "In our tests on a few gas molecules, the frozen core of this PAW file for Si made Si 2p shifts about 10% larger than all-electron ΔSCF's in PySCF with bonds to F or Cl, and about 20% with bonds to O."], "lines": [{"line": "Si 2p", "atom": "Si3", "which": "the Si whose bonds the defect changes most, or one of several such, which is on or near a site of its own, 1.7 Å from the nearest part of the defect", "neighbours_in_r²SCAN": "1 H at 1.73 Å and 3 C at 1.84 to 1.88 Å", "Bader_charge_in_r²SCAN_e": 2.56, "against": "the line of Si on the same kind of site in the perfect crystal", "shift_eV": {"r²SCAN": 0.93, "HSE06": 1.09, "PBEsol": 0.85}, "shift_from_the_mean_line_of_all_its_sites_eV": {"r²SCAN": 0.95, "HSE06": 1.11, "PBEsol": 0.87}, "agreement_between_methods": "The three methods agree on the sign. They span 0.24 eV, or 25% of their mean size.", "parts_in_r²SCAN_eV": {"initial_state": 1.17, "screening": -0.24}, "alignment_and_images_included_in_r²SCAN_eV": 0.3, "reference_sites_in_r²SCAN": [{"share": 0.5, "neighbours": "4 C at 1.88 to 1.89 Å", "Bader_charge_e": 2.74, "shift_from_the_mean_eV": -0.02}, {"is_this_atom's": true, "share": 0.5, "neighbours": "4 C at 1.89 to 1.90 Å", "Bader_charge_e": 2.73, "shift_from_the_mean_eV": 0.02}]}, {"line": "C 1s", "atom": "C15", "which": "of the C at and around the defect, the one with the largest initial-state shift, which is on or near a site of its own, 3.0 Å from the nearest part of the defect", "neighbours_in_r²SCAN": "4 Si at 1.88 to 1.91 Å", "Bader_charge_in_r²SCAN_e": -2.68, "against": "the line of C on the same kind of site in the perfect crystal", "shift_eV": {"r²SCAN": 0.68, "HSE06": 0.71, "PBEsol": 0.65}, "shift_from_the_mean_line_of_all_its_sites_eV": {"r²SCAN": 0.66, "HSE06": 0.69, "PBEsol": 0.63}, "agreement_between_methods": "The three methods agree on the sign. They span 0.06 eV, or 9% of their mean size.", "parts_in_r²SCAN_eV": {"initial_state": 0.82, "screening": -0.14}, "alignment_and_images_included_in_r²SCAN_eV": 0.29, "reference_sites_in_r²SCAN": [{"is_this_atom's": true, "share": 0.5, "neighbours": "4 Si at 1.88 to 1.90 Å", "Bader_charge_e": -2.73, "shift_from_the_mean_eV": -0.03}, {"share": 0.5, "neighbours": "4 Si at 1.89 Å", "Bader_charge_e": -2.73, "shift_from_the_mean_eV": 0.03}]}], "structure_in_r²SCAN": {"shape": "One H lies between the sites, with 2 Si at 1.58 to 1.73 Å. A 4-fold site of C is empty, 1.01 Å from the H. The empty site of C is of kind 2 of 2, which has 4 Si at 1.89 Å in the perfect crystal.", "largest_force_eV_per_Å": 0.03, "triplet_above_the_closed_shell_at_this_structure_and_k_point_eV": 1.55, "nearest_and_most_shifted_atoms": {"columns": "atom, x, y and z (Å from the defect's middle), Bader charge (e), and initial-state shift (eV; C 1s and Si 2p) from its own site in the perfect crystal, or for one of the defect's own atoms from its reference", "rows": ["H1 -0.330 0.186 -0.335 -0.76 –", "Si2 0.224 -0.124 -1.781 +2.66 +0.76", "Si3 -1.333 0.773 0.945 +2.56 +1.17", "Si4 0.454 -1.908 1.056 +2.00 +0.52", "Si5 1.888 0.567 1.057 +2.00 +0.51", "C6 -1.264 -1.085 -2.249 -2.73 +0.38", "C7 0.312 1.646 -2.246 -2.73 +0.39", "C8 -2.771 -0.187 0.312 -2.71 +0.61", "C9 -1.212 2.497 0.314 -2.70 +0.63", "Si10 -2.778 -0.181 -1.588 +2.75 +0.41", "Si11 -1.229 2.507 -1.587 +2.75 +0.41", "C12 -1.147 -2.757 0.338 -2.66 +0.75", "C13 1.825 2.376 0.337 -2.66 +0.74", "C14 1.819 -1.042 -2.135 -2.69 +0.81", "C15 -1.187 0.688 2.818 -2.68 +0.82", "C16 1.906 -2.856 0.342 -2.71 +0.43"]}, "primitive_cell_Å": ["3.0779 0.0000 0.0000", "-1.5390 2.6655 0.0000", "0.0000 0.0000 10.0772"], "supercell_matrix": [[0, 4, 0], [2, -1, -1], [-5, -2, 0]], "nearest_image_Å": 12.3}, "run_times": ["r²SCAN relaxation in VASP, with core levels and a triplet's single point (160 atoms): 394 s on 16 vCPUs (AMD EPYC).", "r²SCAN relaxation of the perfect cell in VASP, with core levels and Bader charges (160 atoms): 369 s on 16 vCPUs (AMD EPYC).", "r²SCAN single point in VASP, and its Bader charges in critic2, 2 runs (160 atoms): 228 to 240 s each on 16 vCPUs (AMD EPYC).", "r²SCAN single points without a core hole and with each, in VASP, from a semilocal warm-up, 3 runs (160 atoms): 379 to 925 s each on 16 vCPUs (AMD EPYC).", "HSE06 single point without a core hole, in VASP, from a semilocal warm-up, 2 runs (160 atoms): 561 to 651 s each on 16 vCPUs (AMD EPYC).", "HSE06 single point with a core hole, in VASP, from a semilocal warm-up, 6 runs (160 atoms): 397 to 755 s each on 16 vCPUs (AMD EPYC).", "PBEsol single points without a core hole and with each, in VASP, from a semilocal warm-up, 3 runs (160 atoms): 191 to 298 s each on 16 vCPUs (AMD EPYC).", "PBEsol single point without a core hole, in VASP, from a semilocal warm-up (160 atoms): 72 s on 16 vCPUs (AMD EPYC)."]}